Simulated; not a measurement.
{"formula": "NaLi3MnH6", "space_group": "R-3m", "property": "altermagnetism and spin splitting", "method": {"name": "r²SCAN", "program": "dft", "known_error": "Its classing of a given order agreed with a second analysis for all 137 antiferromagnets in our tests, so it is as sure as the calculated order and structure."}, "notes": ["The remaining notes are on the crystal's structure and ground state.", "r²SCAN can choose the wrong magnetic order, or give one to a crystal that really has none."], "caution": "The crystal's structure or ground state is in some doubt; see the notes after the results.", "structure": {"cell": {"a": 7.954, "c": 5.911}, "sites": [["Na", "3a", 0, 0, 0], ["Li", "9e", 0.5, 0, 0], ["Mn", "3b", 0, 0, 0.5], ["H", "18h", 0.1022, 0.8978, 0.6518]], "relaxed_in": "r²SCAN", "starting_structure": "a calculated one, made by putting other elements into a structure from the Materials Project or the Crystallography Open Database and relaxing it with the learned potential PET-OMat"}, "values": {"is_altermagnet": false, "largest_spin_moment_within_a_sphere_μB": 0.76}, "ground_state": {"method": "r²SCAN", "program": "dft", "energy_above_hull_meV_per_atom": 36, "magnetic_order": "antiferromagnetic"}, "notes_on_the_results": {"notes": ["In the calculated order, spins are opposed in all of the Mn–Mn pairs at 5.00 Å and in all at 5.91 Å. The real crystal's pattern can be another.", "It isn't an altermagnet, since a translation takes one spin's atoms to the other's, which makes the two spins' bands the same at every k-point. None of the orders that were searched is one.", "The remaining notes are on the crystal's structure and ground state.", "Without a U, the gap in r²SCAN of a compound with moments on an open d shell can be several times too narrow."]}}